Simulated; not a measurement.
{"formula": "LuTiO3", "space_group": "Pnma", "property": "band gap and magnetic moments under pressure", "method": {"name": "r²SCAN+U (U = 1.4 eV on Ti), from cells of slightly less and more volume with the shape and atoms relaxed, at 0 K", "program": "dft", "known_error": "In our tests of r²SCAN on nine mostly stiff crystals without moments, the gap's dE/d ln V was on average 1.0 eV from the measured one and its dE/dP 7 meV per GPa, though a soft crystal's error per GPa can be many times that, and those tests say nothing of a magnet's slopes."}, "notes": ["The remaining notes are on the crystal's structure and ground state.", "r²SCAN+U can choose the wrong magnetic order, or give one to a crystal that really has none.", "A U can give moments to a compound with one d electron that really has none, as it does the metal SrVO₃, and VO₂, whose ions really pair."], "caution": "Some of these results are doubtful; see the notes after them.", "values": {"gap_slope_with_pressure_meV_per_GPa": -15.4, "gap_slope_with_log_volume_eV": 2.83, "least_direct_gap_slope_with_log_volume_eV": null, "log_moment_slope_with_log_volume": 0.1, "hydrostatic_bulk_modulus_GPa": 184}, "structure": {"cell": {"a": 5.66, "b": 7.578, "c": 5.261}, "sites": [["Lu", "4c", 0.0759, 0.25, 0.4753], ["Ti", "4a", 0, 0, 0], ["O", "4c", 0.4475, 0.25, 0.6358], ["O", "8d", 0.1865, 0.5633, 0.6878]], "relaxed_in": "r²SCAN+U (U = 1.4 eV on Ti)", "starting_structure": "a calculated one from the Open Quantum Materials Database"}, "ground_state": {"method": "r²SCAN+U", "program": "dft", "energy_above_hull_meV_per_atom": 0, "band_gap_eV": 1.27, "magnetic_order": "ferromagnetic"}, "notes_on_the_results": {"notes": ["With 2% less and more volume (steps of 0.02 in ln V), and the shape and atoms relaxed, in the same magnetic order, the pressure changes by +3.88 and −3.48 GPa, which is a bulk modulus of 184 GPa. Each 1% of volume changes a by 0.11%, b by 0.53% and c by 0.36%.", "The r²SCAN+U gap changes by −55 meV when squeezed and by +58 meV when stretched, so dE/d ln V is 2.83 eV and dE/dP is −15.4 meV per GPa.", "The least direct gap changes by −22 meV when squeezed and by +34 meV when stretched. Those make no single slope. The squeezed side alone gives a dE/d ln V of 1.11 eV and the stretched side 1.69, and neither counts as a result.", "The integral of the spin density's size, which is 0.21 μB per atom, changes by −0.17% when squeezed and by +0.21% when stretched, so d ln m/d ln V is 0.10. The net moment doesn't change."]}, "run_times": {"this_property": ["r²SCAN+U relaxation in a fixed cell, 8 runs (20 atoms, 180 k-points, spin-polarised): from 24 s (2 steps) to 55 s (5 steps) on 16 vCPUs (AMD EPYC), summing to 5.8 min.", "r²SCAN+U single point with band energies, 3 runs (20 atoms, 180 k-points, bands at 57 k-points, spin-polarised): 24 to 29 s each on 16 vCPUs (AMD EPYC), summing to 78 s.", "Together these used 1.9 vCPU-hours."]}}